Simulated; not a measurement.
{"material": "amorphous Mg₃₆Al₃₃Si₃₁ oxide", "family": "silicate glasses and oxynitrides", "design": {"base": "Si", "second": "Al", "second_percent": 33, "third": "Mg", "third_percent": 36, "fourth": null, "fourth_percent": 0, "nitrogen": 0}, "nominal_atomic_percent": {"Al": 13.33, "Mg": 14.55, "O": 59.6, "Si": 12.53}, "method": "One cell of this glass, which learned potentials quenched from the melt and DFT then relaxed. One cell's values scatter about the glass's. Springs kept the hot anions from pairing. So fast a quench leaves more disorder than a real glass has, and the composition may really crystallise or unmix. VASP then calculated the cells in r²SCAN+rVV10 at one k-point, without spin. A cell counts as relaxed if no force is over 0.15 eV/Å. A learned potential proposes how the ions follow a strain or a field, and directions in which it slides are pinned. That can leave one cell's modulus a fifth too high. The moduli are Voigt's averages, an upper bound. Neighbours are counted within 1.32 times the cation's usual distance to its three nearest anions, and their means are over the cations. The mean bond length averages each kind of bond's median. The formation energy is from the elements' crystals and molecules, whose runs had their own cutoff and k-meshes, with no correction. The electrons' responses are plain r²SCAN's. The spectrum is of independent electrons on a finer mesh, with the empty bands raised by HSE06's shift. Tauc's line is fitted where α is 30,000 to 200,000 per cm, and no gap is given where it ends well below the cells' lowest transitions. The index is at 633 nm, from ε∞ in a finite field, with that spectrum's dispersion.", "check_against_measurements": {"summary": "Against measurements on dense films and bulk glasses of oxides and oxynitrides, this method's mean error, and its root-mean-square error in a change, were: density 1% low and 5% (45 cases); Young's modulus 18% low and 21% (29 cases); index 1% high and 3% (34 cases); dielectric constant κ 3% low and 37% (76 cases); Tauc gap 13% low and 23% (31 cases, and 1 with no value). Over amorphous materials of all sorts, they were 1% high and 2% for 50 bond lengths, and 1% high and 13% for 53 coordination numbers. No formation energy or thermal conductivity was compared.", "properties": {"density": {"bar": "met", "least_change_taken_as_resolved": "12%"}, "Young's modulus": {"bar": "missed, with an error in a change of 21% (23% among films), against a bar of 11% and 64% for predicting no change", "least_change_taken_as_resolved": "26%"}, "refractive index": {"bar": "missed, with an error in a change of 4.1% among films, against a bar of 3.5% and 19% for predicting no change", "least_change_taken_as_resolved": "7%"}, "dielectric constant κ": {"bar": "missed, with an error in a change of 37% (45% among films), against a bar of 15% and 90% for predicting no change", "least_change_taken_as_resolved": "57%"}, "Tauc gap": {"bar": "missed, with an error in a change of 23%, against a bar of 9% and 39% for predicting no change", "least_change_taken_as_resolved": "26%"}, "mean bond length": {"bar": "missed, with an error in a change of 2.7% among films, against a bar of 2% and 22% for predicting no change", "least_change_taken_as_resolved": "4%"}, "mean coordination number": {"bar": "missed, with an error in a change of 13% (15% among films), against a bar of 10% and 69% for predicting no change", "least_change_taken_as_resolved": "17%"}}}, "atoms_in_the_cell": {"Al": 14, "Mg": 15, "O": 62, "Si": 13}, "density_g_per_cm3": 2.929, "youngs_modulus_gpa": 127.918, "mean_coordination": 4.5, "mean_bond_length_angstrom": 1.852, "formation_energy_ev_per_atom": -3.095, "static_dielectric_constant": 7.118, "refractive_index": 1.62, "tauc_gap_ev": 5.9, "bulk_modulus_gpa": 97.793, "shear_modulus_gpa": 49.89, "electronic_dielectric_constant": 2.587, "hse06_gap_between_levels_at_gamma_ev": 5.689, "failures": [], "structure_from_the_learned_potential": {"cubic_cell_side_angstrom": 10.61, "positions_angstrom": {"Al": [[8.242, 2.588, 7.108], [1.968, 5.618, 5.829], [9.822, 7.42, 4.962], [9.619, 0.269, 2.227], [3.196, 2.715, 6.066], [10.345, 5.873, 7.37], [10.588, 1.279, 7.86], [8.436, 10.336, 5.942], [5.124, 3.559, 7.911], [3.379, 0.043, 0.921], [1.691, 4.501, 0.867], [2.196, 3.714, 3.68], [9.841, 3.374, 2.287], [6.461, 7.711, 6.769]], "Mg": [[4.434, 8.09, 2.065], [7.062, 2.272, 1.982], [6.542, 6.537, 3.558], [5.967, 0.258, 7.489], [6.391, 2.489, 4.99], [9.22, 6.534, 2.243], [4.389, 9.059, 9.126], [7.931, 10.183, 0.028], [9.702, 3.33, 9.848], [2.624, 7.297, 0.11], [5.123, 5.199, 5.363], [10.424, 1.659, 4.55], [1.862, 9.666, 3.758], [8.694, 8.382, 7.893], [0.857, 8.665, 7.062]], "O": [[2.248, 1.253, 6.379], [7.323, 6.102, 1.828], [2.188, 9.367, 5.761], [0.711, 6.884, 6.058], [2.629, 8.066, 2.927], [9.288, 4.856, 8.447], [9.043, 1.967, 8.517], [7.798, 10.196, 4.345], [7.257, 1.321, 6.353], [4.366, 0.255, 5.153], [9.198, 5.83, 5.758], [9.916, 0.293, 0.437], [7.226, 9.332, 6.951], [5.643, 2.048, 8.705], [7.105, 4.322, 4.606], [9.199, 3.23, 5.686], [0.718, 8.609, 10.552], [0.818, 2.65, 8.65], [4.466, 1.244, 0.358], [4.936, 3.277, 6.098], [1.514, 6.19, 1.434], [7.097, 5.225, 9.906], [0.467, 10.345, 8.618], [10.388, 7.352, 8.435], [0.229, 10.607, 3.419], [5.745, 1.632, 3.338], [8.951, 1.851, 2.748], [4.195, 6.33, 1.098], [0.672, 2.972, 3.333], [7.093, 1.331, 0.335], [6.066, 10.231, 9.449], [2.017, 5.624, 3.943], [1.851, 0.394, 0.251], [8.289, 3.717, 1.064], [2.286, 4.564, 9.88], [9.59, 8.782, 6.127], [5.123, 7.78, 7.843], [4.847, 5.374, 3.439], [3.36, 2.36, 4.133], [4.035, 10.292, 7.619], [3.267, 3.222, 7.851], [2.087, 3.893, 5.474], [3.45, 0.095, 2.715], [0.152, 7.371, 3.403], [9.706, 6.504, 0.381], [8.317, 9.648, 1.946], [9.371, 4.776, 3.369], [6.095, 8.491, 2.926], [9.897, 0.784, 6.294], [0.209, 3.63, 0.833], [7.607, 6.73, 7.771], [3.037, 4.043, 2.003], [5.72, 4.085, 1.289], [7.075, 3.959, 7.581], [6.128, 6.84, 5.389], [3.544, 6.146, 6.38], [1.258, 4.987, 7.538], [2.941, 7.305, 8.813], [3.785, 9.006, 0.421], [8.359, 7.659, 3.799], [8.788, 8.726, 9.76], [4.886, 5.245, 8.35]], "Si": [[7.688, 5.249, 8.422], [8.691, 4.538, 4.843], [4.043, 6.549, 7.901], [1.92, 3.825, 8.514], [7.145, 4.861, 0.858], [1.61, 6.824, 2.933], [4.454, 4.976, 1.937], [0.595, 10.26, 10.273], [3.174, 10.529, 6.292], [10.013, 7.702, 10.048], [4.277, 1.082, 3.717], [7.567, 9.037, 3.272], [5.766, 1.134, 10.056]]}}, "structure_relaxed_by_dft": {"cubic_cell_side_angstrom": 10.598, "positions_angstrom": {"Al": [[8.225, 2.592, 7.107], [1.964, 5.609, 5.821], [9.816, 7.419, 4.963], [9.607, 0.274, 2.228], [3.197, 2.703, 6.048], [10.331, 5.857, 7.361], [10.563, 1.27, 7.853], [8.428, 10.333, 5.936], [5.112, 3.551, 7.901], [3.378, 0.053, 0.921], [1.683, 4.489, 0.861], [2.199, 3.711, 3.674], [9.827, 3.373, 2.288], [6.456, 7.706, 6.771]], "Mg": [[4.436, 8.083, 2.056], [7.057, 2.281, 1.981], [6.536, 6.54, 3.566], [5.96, 0.26, 7.479], [6.395, 2.481, 4.979], [9.203, 6.542, 2.243], [4.4, 9.05, 9.123], [7.922, 10.175, 0.027], [9.678, 3.301, 9.847], [2.613, 7.304, 0.115], [5.121, 5.188, 5.352], [10.443, 1.653, 4.552], [1.86, 9.645, 3.754], [8.695, 8.382, 7.882], [0.873, 8.639, 7.065]], "O": [[2.242, 1.242, 6.346], [7.307, 6.116, 1.829], [2.195, 9.338, 5.749], [0.712, 6.873, 6.051], [2.628, 8.056, 2.905], [9.277, 4.831, 8.432], [9.015, 1.947, 8.515], [7.795, 10.202, 4.338], [7.248, 1.32, 6.348], [4.376, 0.267, 5.154], [9.186, 5.828, 5.757], [9.906, 0.298, 0.438], [7.219, 9.329, 6.944], [5.643, 2.05, 8.691], [7.091, 4.322, 4.595], [9.182, 3.227, 5.684], [0.714, 8.594, 10.549], [0.805, 2.636, 8.634], [4.471, 1.249, 0.365], [4.935, 3.265, 6.087], [1.505, 6.175, 1.428], [7.085, 5.224, 9.893], [0.461, 10.324, 8.604], [10.376, 7.334, 8.426], [0.238, 0.002, 3.413], [5.751, 1.63, 3.328], [8.936, 1.853, 2.747], [4.185, 6.332, 1.083], [0.668, 2.976, 3.33], [7.099, 1.339, 0.338], [6.067, 10.224, 9.438], [2.017, 5.618, 3.94], [1.854, 0.393, 0.244], [8.277, 3.723, 1.079], [2.281, 4.548, 9.866], [9.587, 8.781, 6.124], [5.121, 7.763, 7.847], [4.839, 5.383, 3.431], [3.364, 2.365, 4.117], [4.028, 10.274, 7.617], [3.262, 3.198, 7.836], [2.09, 3.886, 5.466], [3.451, 0.091, 2.713], [0.149, 7.365, 3.4], [9.688, 6.481, 0.383], [8.318, 9.628, 1.943], [9.358, 4.78, 3.365], [6.082, 8.492, 2.934], [9.883, 0.788, 6.284], [0.202, 3.616, 0.829], [7.607, 6.729, 7.765], [3.031, 4.043, 1.998], [5.709, 4.086, 1.285], [7.056, 3.961, 7.565], [6.119, 6.825, 5.397], [3.541, 6.139, 6.37], [1.256, 4.971, 7.522], [2.917, 7.306, 8.798], [3.784, 9.004, 0.417], [8.346, 7.653, 3.81], [8.777, 8.717, 9.75], [4.862, 5.23, 8.354]], "Si": [[7.68, 5.245, 8.411], [8.679, 4.539, 4.839], [4.029, 6.54, 7.895], [1.915, 3.807, 8.5], [7.136, 4.869, 0.861], [1.607, 6.813, 2.925], [4.441, 4.979, 1.928], [0.593, 10.246, 10.26], [3.176, 10.507, 6.283], [9.996, 7.683, 10.036], [4.282, 1.082, 3.708], [7.56, 9.034, 3.273], [5.77, 1.143, 10.046]]}}, "run_times": ["melt and quench on the learned potential PET-MAD-S 1.6 (with VASP's single points, to correct its pressure), 6 runs (99 to 104 atoms): 6,436 to 7,149 s each on 4 vCPUs (AMD EPYC).", "r²SCAN+rVV10 relaxation in VASP, 6 runs (99 to 104 atoms): 206 to 388 s each on 16 vCPUs (AMD EPYC, Intel Xeon).", "r²SCAN response to a field in VASP, 4 runs (104 atoms): 504 to 1,086 s each on 16 vCPUs (AMD EPYC, Intel Xeon).", "r²SCAN+rVV10 force constants in VASP, 4 runs (104 atoms): 463 to 647 s each on 16 vCPUs (AMD EPYC, Intel Xeon).", "r²SCAN+rVV10 elastic constants in VASP, 6 runs (99 to 104 atoms): 542 to 766 s each on 16 vCPUs (AMD EPYC, Intel Xeon).", "HSE06 levels in VASP, 4 runs (104 atoms): 109 to 184 s each on 16 vCPUs (AMD EPYC, Intel Xeon).", "r²SCAN optical spectrum in VASP, 4 runs (104 atoms): 435 to 548 s each on 16 vCPUs (AMD EPYC, Intel Xeon)."]}